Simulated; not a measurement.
{"formula": "MgAl2S4", "space_group": "Pnma", "property": "point defect", "of": {"defect": "interstitial S"}, "method": {"name": "HSE06 supercell at one k-point, with the atoms held where r²SCAN left them after a search in PBEsol, and corrected for its size", "program": "VASP 6.6.1, with our DFT code for the band gap and the permittivities, and pydefect 0.10.1 for the correction", "known_error": "This sort of defect wasn't checked systematically, but donors' levels deeper than 0.1 eV were 0.3 eV from measured ones on average, and anion vacancies' 0.5 eV."}, "notes": ["Charges from +4 to −2 were calculated, in a supercell of 112 atoms whose images lie 13.9 Å apart. There, at one mean-value k-point, away from Γ, VASP relaxed 24 defect structures with PBEsol, and then, with r²SCAN, the best at each charge that the defect held. A relaxation stops, often at its first step in the second functional, once it is predicted to gain under 4 meV more in the first or 8 meV in the second, and that gain is counted. One that runs out of steps may have up to 50 meV left. The size correction (after Kumagai and Oba) uses a static permittivity of 9.3 to 10.1 by axis.", "VASP then ran HSE06 on six of the defect's structures and on the perfect cell, with the atoms held. Those are the states that were stable in r²SCAN or might become so, and the hybrid hasn't tested any other charge. The valence-band top is the perfect cell's highest level, moved by r²SCAN's step from its k-point to the true top, and the gap of 4.1 eV is HSE06's by our DFT code.", "Each charge's spin was chosen at a k-point that splits degenerate levels, and in PBEsol unless another came close there, so a higher one may be the true one. Only its likeliest places were calculated, so a lower one may have been missed. Only the nearest neighbours are listed, so longer bonds may be left out.", "The remaining notes are on the crystal's structure and ground state.", "The gap in r²SCAN is typically 20 to 30% too narrow, by our tests."], "caution": "Some of these results are doubtful; see the notes after them.", "structure": {"cell": {"a": 12.549, "b": 7.234, "c": 5.925}, "sites": [["Mg", "4c", 0.2347, 0.25, 0.4979], ["Al", "4a", 0, 0, 0], ["Al", "4c", 0.4149, 0.25, 0.91], ["S", "4c", 0.0739, 0.25, 0.7711], ["S", "4c", 0.4158, 0.25, 0.2868], ["S", "8d", 0.158, 0.5048, 0.2396]], "relaxed_in": "r²SCAN", "starting_structure": "a measured one from the Crystallography Open Database"}, "values": {"host_band_gap_eV": 4.06, "stable_charges": [2, 1, 0, -2], "transition_levels": [{"charges": "+2/+1", "above_valence_band_eV": 1.09, "below_conduction_band_eV": 2.97}, {"charges": "+1/0", "above_valence_band_eV": 1.09, "below_conduction_band_eV": 2.97}, {"charges": "0/-2", "above_valence_band_eV": 3.03, "below_conduction_band_eV": 1.03}]}, "ground_state": {"method": "r²SCAN", "program": "our DFT code", "energy_above_hull_meV_per_atom": 0, "magnetic_order": "none"}, "notes_on_the_results": {"notes": ["As the Fermi level rises through the gap, the defect's charge goes from +2 to +1, then 0, then −2. (+2/+1) lies 1.09 eV above the valence-band top and 2.97 eV below the conduction-band bottom. (+1/0) lies 1.09 eV above the valence-band top and 2.97 eV below the conduction-band bottom. (0/−2) lies 3.03 eV above the valence-band top and 1.03 eV below the conduction-band bottom. It takes more than one electron at once (negative U), and there the charge −1 lies 0.50 eV higher.", "Counting from the valence-band top, the study from r²SCAN's energies, in the same gap, has (+2/+1) at 0.98 eV; (+1/0) at 1.27 eV; (0/−2) at 3.06 eV.", "At a charge of −2, it has 1 Al at 2.21 Å and 2 Mg at 2.40 to 2.44 Å, and one S atom has moved 1.3 Å away from it. At a charge of 0, it has 1 S at 2.00 Å, and one S atom has moved 1.0 Å away from it. At a charge of +1, with one unpaired electron and 76% of the atoms' spin on two S, it has 1 S at 1.99 Å and 1 Al at 2.34 Å, and one S atom has moved 1.0 Å away from it. At a charge of +2, it has 2 S at 2.03 to 2.13 Å, and 2 S atoms have moved 0.9 Å off their sites.", "The charge +1 is stable by only 0.01 eV, which is within this method's error, so it may not be stable at all. HSE06 often makes so wide a gap too narrow, by a few tenths of an eV or, in the widest, by over 2 eV, so levels may lie further from one edge or both than is given, and one just inside the true gap may be missed.", "The remaining notes are on the crystal's structure and ground state.", "Only estimates put some other structures of this formula higher, so one may still be lower. They rest on stored DFT results in ABINIT's r²SCAN, shifted by a fit to the scale of our DFT code's r²SCAN. Only the shift depends on structures that a learned potential relaxed."]}, "run_times": {"this_property": ["Our DFT code, r²SCAN single point (28 atoms, 16 k-points): 13 s on 4 vCPUs (AMD EPYC).", "Our DFT code, HSE06 single point with band energies (28 atoms, 18 k-points, bands at 4 k-points): 3.2 min on 16 vCPUs (AMD EPYC).", "Our DFT code, r²SCAN single point with band energies (28 atoms, 40 k-points, bands at 4 k-points): 18 s on 4 vCPUs (AMD EPYC).", "Our DFT code, r²SCAN DFPT Γ-point phonons, permittivity and Born charges with their ground state (28 atoms, 16 k-points, further k-points of its own for the field's response): 67 s on 16 vCPUs (AMD EPYC).", "pydefect, finite-size charge corrections, 30 runs: 2 to 3 s each on 4 vCPUs, summing to 67 s.", "Its runs, timed or not, include those on the perfect crystal, and the semilocal search for the defect's structures."]}}